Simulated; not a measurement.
{"material": "amorphous Zr₀.₈La₀.₂O₁.₉ on monolayer WSe₂", "family": "amorphous insulators on monolayer channels", "design": {"channel": "WSe2", "host": "Zr", "guest": "La", "share": 0.2, "nitrogen": 0}, "what": "one cell of amorphous Zr₀.₈La₀.₂O₁.₉", "formula": "La6Zr24O57", "method": "Quenched from the melt with the learned potential PET-MAD, which also gave the vibrations, and relaxed with its cell in r²SCAN (our DFT code). The gap with vibrations is from one snapshot, so its difference from the gap at rest is noisy. A gap is at Γ. It passes over one filled level for every 20 anions, and up to as many empty ones that are spread over fewer than ten atoms. The optical permittivity is from r²SCAN in VASP.", "check_against_measurements": {"summary": "This method failed its check, against 20 barriers for holes by photoemission on MoS₂ and WS₂ of one or more layers. A change of insulator was 1.31 eV off (root mean square), where 0.5 was allowed and predicting no change gives 1.28. The values were 1.0 eV off, and the worst, one each of TiO₂ and ZnO, 2.5 eV. Three changes of channel on silica were 0.95 eV off, against 0.57. Six conduction edges by internal photoemission were from 0.4 eV too low to 1.4 eV too high. These figures are from before hydrogen was tethered to the anions in the melt. The channel's gap, which the barrier for electrons subtracts, is unchecked, as are the density, the permittivity and the bonds.", "properties": {}}, "caveats": ["By our own rule, a cell is partly crystallised if its cations' strongest Bragg peak is over half a perfect crystal's. Glassy ones have 0.15 to 0.4 of it, and some lie between.", "The hybrid's gaps of these glasses can miss those of real films by about 2 eV either way. Silica's is 9.9 eV against a measured 8.9 (Afanas'ev and Stesmans, 2000)."], "quench_ps": 13.8, "partly_crystallised": false, "density_g_cm3": 5.352, "optical_permittivity_zz": 4.353, "gap_ev": {"r2scan": 4.248, "hse06": 5.34, "dielectric_dependent_pbe0": 5.916, "dielectric_dependent_pbe0_with_vibrations": 5.631}, "cations": {"La": {"anions_around": 7.833, "median_bond_angstrom": 2.526}, "Zr": {"anions_around": 6.333, "median_bond_angstrom": 2.129}}, "largest_force_left_ev_angstrom": 0.031, "structure_from_learned_potential": {"lattice_angstrom": [[10.729, 0.0, 0.0], [0.0, 10.729, 0.0], [0.0, 0.0, 10.729]], "sites_fractional": [["La", 0.3957, 0.0672, 0.875], ["O", 0.8762, 0.1206, 0.3903], ["O", 0.5269, 0.7028, 0.1838], ["Zr", 0.2138, 0.6713, 0.2825], ["O", 0.4122, 0.0162, 0.4919], ["O", 0.5398, 0.9721, 0.275], ["O", 0.2724, 0.8476, 0.3551], ["O", 0.1791, 0.3092, 0.0134], ["Zr", 0.8559, 0.2228, 0.7642], ["O", 0.5671, 0.7049, 0.4469], ["O", 0.1001, 0.6859, 0.4416], ["Zr", 0.4541, 0.5719, 0.0611], ["Zr", 0.6641, 0.6136, 0.3042], ["O", 0.3901, 0.2134, 0.2853], ["Zr", 0.5374, 0.1486, 0.5754], ["O", 0.2857, 0.6927, 0.0917], ["O", 0.5621, 0.4676, 0.4044], ["Zr", 0.679, 0.1276, 0.0113], ["Zr", 0.7557, 0.4284, 0.9769], ["O", 0.3335, 0.4922, 0.6738], ["Zr", 0.0536, 0.9342, 0.7819], ["La", 0.0002, 0.9938, 0.2515], ["O", 0.1038, 0.535, 0.8058], ["O", 0.8414, 0.2491, 0.975], ["O", 0.0496, 0.0166, 0.968], ["Zr", 0.0271, 0.1993, 0.0053], ["O", 0.5496, 0.9935, 0.0117], ["O", 0.2499, 0.9053, 0.8612], ["O", 0.9303, 0.0563, 0.6751], ["La", 0.9088, 0.69, 0.0713], ["O", 0.6394, 0.8059, 0.6849], ["O", 0.5877, 0.5135, 0.9278], ["La", 0.729, 0.409, 0.5619], ["O", 0.0797, 0.3484, 0.4371], ["O", 0.4712, 0.7192, 0.9097], ["Zr", 0.6244, 0.8574, 0.1312], ["O", 0.1714, 0.1024, 0.3758], ["Zr", 0.6379, 0.6862, 0.8326], ["O", 0.8192, 0.5205, 0.3731], ["O", 0.3686, 0.7451, 0.5955], ["O", 0.5753, 0.554, 0.6863], ["Zr", 0.1989, 0.3746, 0.8371], ["Zr", 0.022, 0.144, 0.5148], ["O", 0.0268, 0.198, 0.1852], ["O", 0.0103, 0.9356, 0.4568], ["Zr", 0.7004, 0.0819, 0.327], ["O", 0.7087, 0.1635, 0.6482], ["O", 0.5651, 0.2508, 0.9218], ["Zr", 0.002, 0.5183, 0.4273], ["O", 0.7133, 0.7818, 0.983], ["O", 0.1099, 0.7736, 0.6802], ["O", 0.6126, 0.2243, 0.4132], ["O", 0.0447, 0.2563, 0.8161], ["O", 0.7634, 0.758, 0.2349], ["O", 0.7485, 0.3758, 0.7845], ["O", 0.3195, 0.558, 0.3854], ["O", 0.6338, 0.4822, 0.157], ["Zr", 0.9627, 0.6506, 0.7497], ["La", 0.2841, 0.679, 0.7948], ["O", 0.8929, 0.4839, 0.0724], ["O", 0.3495, 0.4843, 0.9115], ["Zr", 0.1645, 0.8616, 0.5158], ["Zr", 0.1927, 0.8517, 0.0375], ["O", 0.2703, 0.996, 0.1302], ["O", 0.0886, 0.5331, 0.2527], ["Zr", 0.7493, 0.9673, 0.6902], ["Zr", 0.3453, 0.0297, 0.306], ["O", 0.0565, 0.7652, 0.9185], ["O", 0.3404, 0.2597, 0.7878], ["Zr", 0.5154, 0.858, 0.5429], ["O", 0.5235, 0.0096, 0.7089], ["O", 0.9165, 0.559, 0.5995], ["O", 0.6568, 0.2203, 0.1802], ["O", 0.8838, 0.8342, 0.7456], ["O", 0.8178, 0.597, 0.8655], ["Zr", 0.4893, 0.3986, 0.7942], ["O", 0.0742, 0.7992, 0.1787], ["O", 0.5168, 0.3261, 0.6202], ["O", 0.7677, 0.0045, 0.1578], ["Zr", 0.4337, 0.5628, 0.5311], ["Zr", 0.5327, 0.3393, 0.2616], ["La", 0.1955, 0.3259, 0.2523], ["O", 0.3908, 0.4342, 0.1705], ["O", 0.668, 0.9802, 0.5008], ["O", 0.1561, 0.0155, 0.638], ["O", 0.9147, 0.2849, 0.5952], ["O", 0.7675, 0.0573, 0.8551]]}, "structure_after_r2scan": {"lattice_angstrom": [[10.43, 0.254, -0.032], [0.254, 10.703, 0.085], [-0.032, 0.085, 10.944]], "sites_fractional": [["La", 0.3933, 0.0759, 0.8894], ["O", 0.8617, 0.1419, 0.396], ["O", 0.5184, 0.702, 0.1842], ["Zr", 0.2184, 0.68, 0.2842], ["O", 0.4101, 0.0255, 0.4924], ["O", 0.5355, 0.961, 0.2831], ["O", 0.2707, 0.855, 0.3558], ["O", 0.2393, 0.2446, 0.9478], ["Zr", 0.8483, 0.2217, 0.7695], ["O", 0.5635, 0.6919, 0.4558], ["O", 0.1003, 0.7016, 0.4416], ["Zr", 0.4528, 0.5698, 0.0592], ["Zr", 0.6525, 0.6095, 0.306], ["O", 0.3779, 0.2128, 0.2672], ["Zr", 0.5035, 0.1658, 0.5941], ["O", 0.2797, 0.6864, 0.0948], ["O", 0.5582, 0.4582, 0.3877], ["Zr", 0.6921, 0.1258, 0.024], ["Zr", 0.7634, 0.4239, 0.988], ["O", 0.2993, 0.4802, 0.6518], ["Zr", 0.048, 0.9252, 0.7853], ["La", 0.0057, 0.0122, 0.2476], ["O", 0.1146, 0.5355, 0.8208], ["O", 0.8515, 0.2435, 0.9722], ["O", 0.045, 0.0187, 0.9581], ["Zr", 0.0594, 0.1994, 0.985], ["O", 0.5524, 0.0024, 0.0245], ["O", 0.2523, 0.9054, 0.8615], ["O", 0.9207, 0.0494, 0.6845], ["La", 0.9217, 0.6805, 0.0839], ["O", 0.6317, 0.803, 0.6913], ["O", 0.5958, 0.5204, 0.9314], ["La", 0.7493, 0.3493, 0.5048], ["O", 0.0731, 0.3751, 0.4405], ["O", 0.4686, 0.7276, 0.9267], ["Zr", 0.6235, 0.8526, 0.1348], ["O", 0.166, 0.1191, 0.3789], ["Zr", 0.6394, 0.691, 0.8442], ["O", 0.8156, 0.5189, 0.3733], ["O", 0.3553, 0.7623, 0.5905], ["O", 0.5232, 0.5815, 0.7142], ["Zr", 0.2188, 0.3763, 0.7969], ["Zr", 0.0257, 0.1255, 0.5219], ["O", 0.0463, 0.2119, 0.1619], ["O", 0.0113, 0.9466, 0.4527], ["Zr", 0.6921, 0.07, 0.3404], ["O", 0.6919, 0.1699, 0.6456], ["O", 0.5758, 0.2616, 0.9456], ["Zr", 0.9967, 0.5438, 0.4351], ["O", 0.7175, 0.7831, 0.9895], ["O", 0.1069, 0.7685, 0.6831], ["O", 0.5842, 0.2113, 0.4172], ["O", 0.038, 0.2838, 0.8133], ["O", 0.7609, 0.7458, 0.236], ["O", 0.7308, 0.375, 0.7846], ["O", 0.3185, 0.5595, 0.3908], ["O", 0.6292, 0.4768, 0.1534], ["Zr", 0.9635, 0.645, 0.7575], ["La", 0.3008, 0.6755, 0.7862], ["O", 0.9039, 0.4712, 0.0824], ["O", 0.362, 0.4697, 0.8943], ["Zr", 0.1727, 0.8539, 0.5226], ["Zr", 0.1947, 0.8511, 0.0335], ["O", 0.2653, 0.9929, 0.1327], ["O", 0.0796, 0.5586, 0.2537], ["Zr", 0.7361, 0.9679, 0.6957], ["Zr", 0.3435, 0.032, 0.3046], ["O", 0.0561, 0.7675, 0.9224], ["O", 0.3896, 0.2462, 0.7401], ["Zr", 0.5155, 0.8572, 0.5434], ["O", 0.5213, 0.0124, 0.7075], ["O", 0.9211, 0.5648, 0.6059], ["O", 0.6623, 0.2156, 0.1927], ["O", 0.8741, 0.8284, 0.7559], ["O", 0.8231, 0.5881, 0.8754], ["Zr", 0.5257, 0.3971, 0.7931], ["O", 0.0718, 0.8149, 0.176], ["O", 0.5345, 0.369, 0.6016], ["O", 0.7713, 0.9963, 0.1729], ["Zr", 0.4406, 0.5408, 0.5342], ["Zr", 0.5222, 0.3343, 0.2528], ["La", 0.1804, 0.341, 0.2634], ["O", 0.3761, 0.4398, 0.166], ["O", 0.6797, 0.9636, 0.5049], ["O", 0.1531, 0.0114, 0.6375], ["O", 0.9253, 0.2705, 0.6047], ["O", 0.7542, 0.0634, 0.8561]]}, "run_times": ["r²SCAN and HSE06 on the channel in our DFT code, 2 runs (3 to 12 atoms): 24 to 45 s each on 16 vCPUs (AMD EPYC, Intel Xeon).", "melt, quench and vibrations of the glass with PET-MAD, 6 runs (87 atoms): 1,608 to 2,473 s each on 4 vCPUs (AMD EPYC).", "r²SCAN relaxation of the glass in our DFT code, 6 runs (87 atoms): 138 to 310 s each on 16 vCPUs (AMD EPYC, Intel Xeon).", "levels of the glass in our DFT code, once with HSE06 and twice with dielectric-dependent PBE0, 6 runs (87 atoms): 218 to 367 s each on 16 vCPUs (AMD EPYC, Intel Xeon).", "melt and quench of the film with PET-MAD, 16 runs (128 atoms): 1,091 to 3,009 s each on 4 vCPUs (AMD EPYC, Intel Xeon).", "relaxation of the sheet on the film with PET-MAD and D3, 16 runs (164 atoms): 235 to 775 s each on 4 vCPUs (AMD EPYC, Intel Xeon).", "r²SCAN+rVV10 relaxation of the stack in our DFT code, 16 runs (164 atoms): 88 to 210 s each on 16 vCPUs (AMD EPYC, Intel Xeon)."]}